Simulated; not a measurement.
{"material": "amorphous Al₂O₃", "defect": "Tl in place of Al", "method": "These results are calculated by density functional theory, in the hybrid HSE06 unless a key names another functional. The film is modelled by 6 periodic cells, with no surface, which were chosen from 8 for a low energy and a wide gap. First the learned potential PET-MAD-S 1.6 quenched them from the melt at about 60 K/ps, with springs to keep hot anions from pairing. r²SCAN then aged each by keeping whichever of over 100 local disturbances lowered it, and r²SCAN+rVV10 relaxed it to zero stress. Plain r²SCAN then relaxed its atoms once more. Each site is a random Al atom of a cell. The film only relaxes about the defect, and isn't melted or annealed with it, so an impurity that was there during growth may be bonded otherwise. Our plane-wave PAW DFT code relaxed each charge at fixed volume and spin, first in r²SCAN (500 eV) from distorted starts and from the neighbouring charges' structures, and then in HSE06 (450 eV) from the best of those, at the k-point (¼, ¼, ¼), with Γ too for the band edges. Spin–orbit coupling and zero-point motion are left out. Charged cells have Kumagai and Oba's correction, and vertical levels that of Gake et al., both in our own code, with the film's dielectric constants from perturbation theory in r²SCAN, at Γ in one to three of its cells.", "known_error": "In our tests, mostly on vacancies, H and main-group guests in oxides and nitrides, a site's thermodynamic level in HSE06 moved by 0.05 eV in VASP at the same structures (root mean square), by 0.2 in a cell four times as large, and by 0.2 with 60% more starts, which moved a mean of six sites by 0.1. Most hardly moved, and a few by 1 eV or more. Those starts moved HSE06's vertical levels by 0.4 eV, and formation energies in both HSE06 and r²SCAN by 0.2, apart from two sites in Si₃N₄. Where we compared them, HSE06's gaps of such cells lay from about 1.5 eV under measured ones (SiO₂ and AlN) to about 1 over (Nb₂O₅), so whether a level near an edge is in a real film's gap isn't settled.", "check_against_measurements": "In HSE06, eleven vertical levels in amorphous oxides were 0.9 eV from measured absorption, photoemission and detrapping energies (root mean square), which misses our bar of 0.6, though an absorption also has the attraction that these leave out. The error in a change was 1.2 eV, against 2.1 for predicting none. HSE06's thermodynamic levels in two silicate glasses failed against redox potentials in melts: under 80% of pairs were in order, and changes were worse than predicting none. A melt compensates each charge and these cells don't, and the errors follow the defect's charge, by about 1 eV for each unit.", "definitions": "A level is the Fermi level at which two relaxed charges are equal in energy, whatever barrier lies between them. A vertical level keeps the atoms of its first charge, and has no attraction between electron and hole. Each method's edges are its own highest filled and lowest empty levels of the same cell with nothing added. They can be tail states, and they and the film's own traps can lie on the miscoordinated atoms that a fast quench leaves. U is the level at which a charge gains an electron less that at which it loses one. It is given only at sites where every carrier is on or beside the defect, and the spin on the Tl changes in both steps with no bond between anions made or broken, so its mean needn't be the difference of the mean levels. A carrier counts as spread if under about half of it lies in a sphere of 15 atoms' volume. So small a cell can't hold a shallow, hydrogen-like state. A state with no unpaired electron is spin-restricted. Each method has its own state of each charge, which is the lowest that it found, except that one with a spread carrier has to be 0.7 eV lower to count, and one with a carrier trapped elsewhere 0.5 eV. Charges that weren't tried can be lower, as the film itself can trap further carriers. A bond is any contact within 0.45 Å of the covalent radii's sum that no third atom bridges at over 80°. Formation energies have the Fermi level at the method's own valence edge, and exchange atoms with hcp Tl and fcc Al. They leave out what the glass itself gained, where undoing the defect shows a gain. If the Tl held all the change, its formal valence would be the charge plus 3. An atom's spin or share is that in its Voronoi cell.", "charges_tried": ["+1", "0", "−1", "−2"], "site": "4 of 6", "place_angstrom": [3.09, 0.66, 7.78], "bonds_of_the_Al_that_was_there_in_r2scan": "O at 1.78, O at 1.79, O at 1.80, O at 1.86, O at 1.90 Å", "the_host_cells_atoms_by_number_of_bonds_in_r2scan": {"Al": {"4": 21, "5": 19, "6": 4}, "O": {"2": 3, "3": 55, "4": 8}}, "structure_before_relaxing_made_from_the_r2scan_host": {"lattice_angstrom": [[10.424, -0.027, -0.093], [-0.027, 10.313, 0.183], [-0.093, 0.183, 10.787]], "positions_angstrom": {"Al1": [9.85, 7.89, 7.23], "Al2": [8.38, 10.27, 3.46], "Al3": [8.18, 6.14, 5.24], "Al4": [0.93, 5.05, 7.98], "Al5": [5.69, 5.9, 3.45], "Al6": [1.79, 2.8, 6.66], "Al7": [2.08, 7.62, 9.2], "Al8": [0.08, 8.21, 1.06], "Al9": [9.79, 3.28, 1.02], "Al10": [8.71, 2.98, 4.95], "Al11": [10.12, 2.55, 9.22], "Al12": [8.47, 6.77, 2.45], "Al13": [10.08, 0.54, 0.66], "Al14": [3.24, 4.98, 10.33], "Al15": [7.33, 9.26, 1.21], "Al16": [2.07, 2.69, 1.3], "Al17": [3.7, 8.1, 3.71], "Al18": [0.57, 10.31, 8.27], "Al19": [4.55, 8.71, 7.82], "Al20": [1.11, 3.77, 4.0], "Al21": [7.0, 4.53, 1.14], "Al22": [7.27, 2.22, 7.83], "Al23": [0.56, 6.94, 4.16], "Al24": [1.94, 8.87, 6.0], "Al25": [5.42, 0.74, 9.89], "Al26": [2.8, 9.81, 0.2], "Al27": [8.32, 0.25, 6.35], "Al28": [4.83, 7.76, 10.85], "Al29": [5.78, 5.76, 9.36], "Al30": [1.36, 9.85, 2.83], "Al31": [8.49, 5.01, 8.98], "Al32": [4.83, 2.98, 2.82], "Al33": [5.96, 4.3, 5.68], "Al34": [7.58, 2.14, 2.01], "Al35": [8.29, 9.9, 9.42], "Al36": [4.92, 10.07, 2.38], "Al37": [0.58, 5.84, 0.12], "Al38": [6.44, 8.54, 5.09], "Al39": [7.16, 7.53, 7.83], "Al40": [3.32, 6.19, 6.44], "Al41": [2.79, 5.4, 2.52], "Al42": [4.75, 3.17, 8.2], "Al43": [2.83, 1.24, 3.98], "O44": [5.56, 4.17, 3.92], "O45": [1.97, 10.01, 4.57], "O46": [4.52, 1.31, 3.33], "O47": [7.72, 4.46, 5.35], "O48": [6.88, 5.97, 2.14], "O49": [10.33, 3.52, 5.09], "O50": [4.58, 10.24, 8.76], "O51": [5.96, 8.41, 6.79], "O52": [3.22, 9.2, 2.4], "O53": [8.24, 1.85, 3.64], "O54": [3.39, 2.39, 7.51], "O55": [9.81, 0.73, 9.14], "O56": [4.82, 5.53, 5.99], "O57": [9.09, 9.28, 0.43], "O58": [5.7, 8.5, 1.32], "O59": [8.51, 8.28, 8.72], "O60": [3.24, 8.37, 10.4], "O61": [0.69, 3.5, 2.28], "O62": [7.19, 5.14, 10.3], "O63": [3.4, 7.29, 7.88], "O64": [0.7, 7.7, 10.39], "O65": [2.95, 3.34, 10.73], "O66": [8.33, 1.98, 6.3], "O67": [3.35, 9.64, 6.79], "O68": [8.52, 3.22, 8.68], "O69": [0.81, 8.07, 2.81], "O70": [9.85, 5.92, 7.98], "O71": [3.28, 3.71, 2.51], "O72": [7.43, 0.41, 7.87], "O73": [9.67, 6.57, 1.18], "O74": [8.33, 7.39, 6.39], "O75": [7.07, 5.76, 8.03], "O76": [0.75, 3.31, 8.11], "O77": [4.43, 4.73, 8.86], "O78": [4.77, 5.8, 0.14], "O79": [2.07, 4.93, 6.65], "O80": [6.86, 10.19, 10.44], "O81": [9.73, 9.74, 6.96], "O82": [2.08, 0.24, 9.22], "O83": [9.32, 6.28, 3.92], "O84": [8.41, 3.87, 1.92], "O85": [2.13, 5.55, 0.95], "O86": [8.74, 1.76, 0.73], "O87": [8.11, 8.49, 2.66], "O88": [1.13, 9.77, 0.95], "O89": [5.97, 3.09, 6.9], "O90": [7.7, 9.79, 5.05], "O91": [1.84, 5.76, 9.33], "O92": [1.09, 8.53, 7.98], "O93": [2.3, 2.68, 4.87], "O94": [6.9, 0.36, 2.12], "O95": [0.58, 2.12, 0.19], "O96": [2.08, 1.26, 2.37], "O97": [9.89, 4.59, 10.34], "O98": [0.5, 7.74, 5.73], "O99": [5.18, 9.02, 3.98], "O100": [2.96, 7.53, 5.2], "O101": [1.43, 1.04, 6.93], "O102": [5.89, 2.27, 9.2], "O103": [5.72, 7.63, 9.23], "O104": [1.58, 5.5, 3.81], "O105": [10.02, 0.15, 2.51], "O106": [4.37, 0.39, 0.47], "O107": [6.69, 6.85, 4.54], "O108": [6.06, 3.04, 1.57], "O109": [4.11, 6.49, 2.99], "Tl110": [3.09, 0.66, 7.78]}}, "gap_in_hse06_ev": 5.44, "gap_in_r2scan_ev": 4.34, "levels": [{"charges": "+1/0", "above_valence_edge_in_hse06_ev": 0.45, "below_conduction_edge_in_hse06_ev": 4.99, "above_valence_edge_in_r2scan_ev": -0.19, "notes_on_hse06": ["Here the spin changes on the atoms beside the Tl, and hardly on the Tl itself."]}, {"charges": "0/−1", "above_valence_edge_in_hse06_ev": 3.53, "below_conduction_edge_in_hse06_ev": 1.91, "above_valence_edge_in_r2scan_ev": 2.4}, {"charges": "−1/−2", "above_valence_edge_in_hse06_ev": 2.28, "below_conduction_edge_in_hse06_ev": 3.16, "above_valence_edge_in_r2scan_ev": 1.51}, {"charges": "0/−2", "above_valence_edge_in_hse06_ev": 2.9, "below_conduction_edge_in_hse06_ev": 2.53, "above_valence_edge_in_r2scan_ev": 1.95}], "vertical_levels": [{"from_charge": "+1", "to_charge": "0", "above_valence_edge_in_hse06_ev": 1.86, "below_conduction_edge_in_hse06_ev": 3.57}, {"from_charge": "0", "to_charge": "+1", "above_valence_edge_in_hse06_ev": -0.47, "below_conduction_edge_in_hse06_ev": 5.91, "notes_on_hse06": ["Here it lies within the valence band."]}, {"from_charge": "0", "to_charge": "−1", "above_valence_edge_in_hse06_ev": 5.7, "below_conduction_edge_in_hse06_ev": -0.26, "notes_on_hse06": ["Here it lies within the conduction band."]}, {"from_charge": "−1", "to_charge": "0", "above_valence_edge_in_hse06_ev": 1.2, "below_conduction_edge_in_hse06_ev": 4.24}, {"from_charge": "−1", "to_charge": "−2", "above_valence_edge_in_hse06_ev": 4.28, "below_conduction_edge_in_hse06_ev": 1.16}, {"from_charge": "−2", "to_charge": "−1", "above_valence_edge_in_hse06_ev": 0.88, "below_conduction_edge_in_hse06_ev": 4.56}], "u_by_charge_in_hse06_ev": {"−1": -1.25}, "states_in_hse06": [{"charge": "+1", "unpaired_electrons": 1, "carriers": "on or beside the defect", "lowest_of_the_charges_tried_at_fermi_levels": "below 0.45 eV", "formation_energy_in_r2scan_ev": 8.25, "correction_included_in_hse06_ev": 0.38, "bonds_of_the_added_Tl": "O at 2.02, O at 2.10, O at 2.10, O at 2.16, O at 2.38 Å", "atoms_with_most_spin": [{"atom": "O101", "spin": 0.74, "from_the_added_atom_angstrom": 2.4, "bonds": "Al at 1.84, Al at 2.00, Tl at 2.38 Å"}, {"atom": "O81", "spin": 0.12, "from_the_added_atom_angstrom": 4.3, "bonds": "Al at 1.73, Al at 1.86, Al at 1.92 Å"}], "unpaired_electrons_tried_in_either_method": [1], "starts": {"HSE06": 3, "r²SCAN": 15}, "largest_force_ev_per_angstrom": 0.041, "relaxed_positions_of_atoms_that_moved_over_0.15_angstrom": {"Al5": [5.68, 6.02, 3.31], "Al6": [1.52, 3.05, 6.46], "Al19": [4.6, 8.57, 7.86], "Al42": [4.72, 3.54, 7.78], "O44": [5.49, 4.31, 3.84], "O50": [4.78, 9.97, 8.93], "O54": [3.18, 2.85, 7.27], "O56": [4.68, 5.09, 6.35], "O67": [3.47, 9.52, 6.76], "O79": [1.88, 5.03, 6.61], "O80": [6.94, 10.41, 10.49], "O89": [6.0, 2.97, 6.64], "O101": [1.23, 1.12, 6.89], "O102": [5.64, 2.27, 8.9], "O107": [6.57, 6.78, 4.62], "Tl110": [3.41, 0.91, 7.8]}}, {"charge": "0", "unpaired_electrons": 0, "lowest_of_the_charges_tried_at_fermi_levels": "above 0.45 eV and below 2.90 eV", "formation_energy_in_r2scan_ev": 8.06, "bonds_of_the_added_Tl": "O at 2.05, O at 2.11, O at 2.14, O at 2.17, O at 2.24 Å", "unpaired_electrons_tried_in_either_method": [0], "starts": {"HSE06": 2, "r²SCAN": 9}, "largest_force_ev_per_angstrom": 0.009, "relaxed_positions_of_atoms_that_moved_over_0.15_angstrom": {"Al6": [1.52, 2.9, 6.51], "Al42": [4.71, 3.35, 8.07], "O50": [4.73, 9.95, 8.9], "O54": [3.24, 2.88, 7.3], "O67": [3.49, 9.5, 6.66], "O79": [1.89, 5.06, 6.59], "O80": [6.93, 10.33, 10.5], "O101": [1.26, 1.14, 6.87], "O102": [5.69, 2.22, 9.05], "Tl110": [3.31, 0.87, 7.72]}}, {"charge": "−1", "unpaired_electrons": 1, "carriers": "on or beside the defect", "formation_energy_in_r2scan_ev": 10.46, "correction_included_in_hse06_ev": -0.03, "bonds_of_the_added_Tl": "O at 2.23, O at 2.24, O at 2.39, O at 2.42 Å", "atoms_with_most_spin": [{"atom": "Tl110", "spin": 0.4}, {"atom": "O67", "spin": 0.24, "from_the_added_atom_angstrom": 2.2, "bonds": "Al at 1.78, Al at 1.80, Tl at 2.24 Å"}, {"atom": "O89", "spin": 0.12, "from_the_added_atom_angstrom": 2.4, "bonds": "Al at 1.70, Al at 1.77, Tl at 2.42 Å"}], "other_minima": [{"uncorrected_energy_over_this_in_hse06_ev": 0.16, "unpaired_electrons": 1}], "unpaired_electrons_tried_in_either_method": [1], "starts": {"HSE06": 2, "r²SCAN": 16}, "largest_force_ev_per_angstrom": 0.026, "relaxed_positions_of_atoms_that_moved_over_0.15_angstrom": {"Al1": [9.81, 8.09, 7.26], "Al6": [1.59, 2.55, 6.56], "Al12": [8.59, 6.79, 2.58], "Al14": [3.19, 5.12, 10.32], "Al18": [0.71, 10.41, 8.41], "Al22": [7.1, 2.31, 7.83], "Al23": [0.84, 7.08, 4.33], "Al24": [1.7, 9.46, 6.04], "Al25": [5.42, 0.6, 9.79], "Al40": [3.17, 6.28, 6.33], "Al42": [3.99, 3.04, 8.93], "Al43": [2.85, 1.34, 3.76], "O45": [1.97, 10.19, 4.43], "O50": [4.68, 10.04, 8.69], "O54": [3.13, 2.64, 7.47], "O56": [4.72, 5.65, 5.86], "O65": [3.03, 3.33, 10.49], "O67": [3.42, 9.4, 6.5], "O68": [8.37, 3.21, 8.74], "O70": [9.75, 5.82, 8.05], "O71": [3.39, 3.68, 2.32], "O76": [0.61, 3.24, 8.01], "O79": [1.8, 5.23, 6.52], "O81": [9.6, 9.88, 7.22], "O82": [2.06, 0.47, 9.29], "O83": [9.49, 6.35, 4.06], "O89": [5.89, 3.0, 6.75], "O92": [1.01, 8.62, 8.12], "O96": [2.19, 1.26, 2.15], "O98": [0.42, 8.16, 5.74], "O100": [2.67, 7.42, 4.95], "O101": [1.3, 0.79, 6.65], "O102": [5.57, 2.23, 9.16], "Tl110": [4.44, 1.08, 6.55]}}, {"charge": "−2", "unpaired_electrons": 0, "carriers": "on or beside the defect", "lowest_of_the_charges_tried_at_fermi_levels": "above 2.90 eV", "formation_energy_in_r2scan_ev": 11.97, "correction_included_in_hse06_ev": 0.22, "bonds_of_the_added_Tl": "O at 2.35, O at 2.54 Å", "unpaired_electrons_tried_in_either_method": [0, 2], "starts": {"HSE06": 1, "r²SCAN": 27}, "largest_force_ev_per_angstrom": 0.047, "relaxed_positions_of_atoms_that_moved_over_0.15_angstrom": {"Al1": [9.82, 8.07, 7.24], "Al6": [1.82, 2.42, 6.63], "Al10": [8.57, 3.02, 4.9], "Al12": [8.58, 6.8, 2.57], "Al18": [0.7, 10.34, 8.38], "Al19": [4.4, 8.71, 7.67], "Al23": [0.83, 7.09, 4.31], "Al24": [1.72, 9.45, 6.0], "Al25": [5.4, 0.62, 9.79], "Al26": [2.79, 9.88, 0.03], "Al33": [5.91, 4.5, 5.77], "Al40": [3.18, 6.36, 6.33], "Al43": [2.76, 1.38, 3.75], "O45": [1.9, 10.22, 4.41], "O49": [10.15, 3.58, 4.96], "O50": [4.67, 9.99, 8.76], "O54": [3.41, 2.56, 7.25], "O56": [4.72, 5.73, 5.88], "O66": [8.18, 2.04, 6.27], "O67": [3.42, 9.43, 6.43], "O70": [9.79, 5.77, 7.99], "O76": [0.77, 3.19, 7.97], "O79": [1.85, 5.28, 6.52], "O81": [9.63, 9.86, 7.14], "O82": [2.01, 0.45, 9.26], "O83": [9.47, 6.39, 4.05], "O89": [5.97, 3.34, 7.04], "O92": [1.0, 8.56, 8.12], "O93": [2.15, 2.67, 4.8], "O96": [2.12, 1.26, 2.15], "O98": [0.43, 8.14, 5.73], "O100": [2.66, 7.44, 4.93], "O101": [1.32, 0.75, 6.66], "O103": [5.82, 7.53, 9.31], "Tl110": [4.94, 0.92, 6.05]}}]}